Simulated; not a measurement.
{"formula": "YFeCo3B", "space_group": "P6/mmm", "property": "altermagnetism and spin splitting", "method": {"name": "r²SCAN", "program": "dft", "known_error": "Its classing of a given order agreed with a second analysis for all 137 antiferromagnets in our tests, so it is as sure as the calculated order and structure."}, "notes": ["In the calculated order, spins are parallel out to 2.53 Å, and opposed in all of the Co–Co pairs at 2.90 Å and in none of the Fe–Fe pairs at 2.92 Å. The real crystal's pattern can be another.", "The remaining notes are on the crystal's structure and ground state.", "r²SCAN puts the magnetic metals Cr, Fe and Co too low in energy beside many of their compounds, so one that has been made can seem unstable, most of all where that element is among its competing phases.", "r²SCAN can give a metal moments that are too large, or that the real one lacks, and can choose the wrong order."], "structure": {"cell": {"a": 5.062, "c": 6.803}, "sites": [["Y", "1a", 0, 0, 0], ["Y", "1b", 0, 0, 0.5], ["Fe", "2c", "1/3", "2/3", 0], ["Co", "6i", 0.5, 0, 0.287], ["B", "2d", "1/3", "2/3", 0.5]], "relaxed_in": "r²SCAN", "starting_structure": "a calculated one from the Materials Project"}, "values": {"is_altermagnet": false, "largest_spin_moment_within_a_sphere_μB": 2.94, "best_other_order_less_best_altermagnet_meV_per_magnetic_atom": -149}, "measured": ["Measured: ordered moment 1.1 μB (for Fe, 300 K, 6i site, neutron diffraction)."], "ground_state": {"method": "r²SCAN", "program": "dft", "energy_above_hull_meV_per_atom": 74, "magnetic_order": "antiferromagnetic"}, "notes_on_the_results": {"notes": ["It isn't an altermagnet, since a translation takes one spin's atoms to the other's, which makes the two spins' bands the same at every k-point. Of the orders that were searched, the best altermagnet lies 149 meV per magnetic atom higher. That compares the best order of each sort on the structure and k-points of the search's rougher runs, and so leaves out what each gains by relaxing."]}}